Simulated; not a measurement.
{"formula": "Pr2Zn17", "space_group": "P6_3/mmc", "property": "electric field gradients and quadrupole couplings", "method": {"name": "r²SCAN", "program": "our DFT code", "known_error": "In our tests on 74 crystals, 83 quadrupole couplings of various elements lay typically 10% from the measured ones, and within 25% four times in five, though small ones can be far off."}, "notes": ["The gradients are for atoms at rest. Vzz is the tensor's principal value of largest size. A coupling is the size of eQVzz/h, for the isotope's tabulated quadrupole moment Q (Stone, IAEA, INDC(NDS)-0833, 2021). A site's number counts its element's sites in the structure's order.", "In our tests on five metals of lanthanides with 4f in the core, each relaxed in both codes, our DFT code's and VASP's gradients at atoms other than the lanthanide and Pt differed by up to a quarter, and small ones and their asymmetries by more.", "Any hyperfine field from the 4f moments of Pr is left out.", "The remaining notes are on the crystal's structure and ground state.", "Pr is calculated as trivalent, with its 4f electrons held in the core, so their moment and levels are left out. Its PAW file is pslibrary's, regenerated with an added f projector that was set by agreement with VASP."], "structure": {"cell": {"a": 8.967, "c": 8.731}, "sites": [["Pr", "2b", 0, 0, 0.25], ["Pr", "2c", "1/3", "2/3", 0.25], ["Zn", "4f", "1/3", "2/3", 0.604], ["Zn", "6g", 0.5, 0, 0], ["Zn", "12j", 0.3742, 0.0441, 0.25], ["Zn", "12k", 0.1628, 0.3256, 0.0176]], "relaxed_in": "r²SCAN", "starting_structure": "a calculated one from the Materials Project"}, "values": {"sites": {"Pr1": {"Vzz_1e21_V_per_m2": null}, "Pr2": {"Vzz_1e21_V_per_m2": null}, "Zn1": {"Vzz_1e21_V_per_m2": -2.64, "asymmetry": 0.0, "Vzz_axis": "along c (towards a neighbouring Zn)", "isotope": "67Zn", "quadrupole_coupling_size_MHz": 7.79, "highest_NQR_line_MHz": 2.34}, "Zn2": {"Vzz_1e21_V_per_m2": -1.67, "asymmetry": 0.02, "Vzz_axis": "at 42° to its shortest bond (to Zn)", "isotope": "67Zn", "quadrupole_coupling_size_MHz": 4.91, "highest_NQR_line_MHz": 1.47}, "Zn3": {"Vzz_1e21_V_per_m2": -3.44, "asymmetry": 0.65, "Vzz_axis": "at right angles to c", "isotope": "67Zn", "quadrupole_coupling_size_MHz": 10.1, "highest_NQR_line_MHz": 2.84}, "Zn4": {"Vzz_1e21_V_per_m2": 1.39, "asymmetry": 0.06, "Vzz_axis": "at 84° to its shortest bond (to Zn)", "isotope": "67Zn", "quadrupole_coupling_size_MHz": 4.11, "highest_NQR_line_MHz": 1.23}}}, "ground_state": {"method": "r²SCAN", "program": "our DFT code", "energy_above_hull_meV_per_atom": 0, "magnetic_order_without_4f_moments": "none"}, "notes_on_the_results": {"notes": ["In 10²¹ V/m², Vzz comes out as +0.36 (asymmetry 0.00) at Pr1 and −3.68 (asymmetry 0.00) at Pr2. That isn't given as a value, since the 4f electrons are frozen as a round shell, which leaves out their own gradient."]}, "run_times": {"this_property": ["Our DFT code, r²SCAN single point with electric field gradients, 2 runs (38 atoms): 39 s (5×5×5 k-mesh) and 81 s (6×6×6 k-mesh) on 16 vCPUs (Intel Xeon)."]}}